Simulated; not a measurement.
{"formula": "MgH2", "space_group": "P4_2/mnm", "property": "the band gap in LAK, TASK, mTASK or HLE17, semilocal stand-ins for a hybrid", "method": {"name": "a meta-GGA made for gaps, starting from the crystal as relaxed in r²SCAN", "program": "VASP 6.6.1", "settings": {"functional": "mTASK"}, "run_in": "mTASK", "in_general": "Each meta-GGA is self-consistent on the ground state's structure and magnetic order, without spin–orbit coupling. In our tests against measured gaps, mean errors for s–p semiconductors and wide-gap insulators were: TASK +0.1 and −0.5 eV, mTASK +0.4 and +0.5, LAK −0.2 and −2.4, HLE17 −0.3 and −1.7, and r²SCAN −0.6 and −2.5. All were low for oxides with empty d shells, and TASK averaged −0.7 in oxides and fluorides. VASP gives the levels, and our own scripts find the band edges. Any check in GPAW calls Libxc through a wrapper of our own for LAK and HLE17, and makes some of its PAW files afresh."}, "values": {"band_gap_in_mTASK_in_eV": 8.48, "excess_of_the_least_direct_gap_over_the_band_gap_in_mTASK_in_eV": 0.85}, "structure": {"cell": {"a": 4.484, "c": 2.997}, "sites": [["Mg", "2a", 0, 0, 0], ["H", "4f", 0.3047, 0.3047, 0]], "relaxed_in": "r²SCAN", "starting_structure": "a measured one from the Crystallography Open Database"}, "notes_on_the_results": {"notes": ["Band gap in mTASK, by VASP, on the structure that r²SCAN gave: 8.48 eV, indirect, from a point near k = (0.14, 0.14, 0) to a point near k = (0.4, 0.4, 0.5). The least direct gap is 9.33 eV, at Γ. Here k is in the reciprocal axes of the conventional cell.", "Band gap in r²SCAN itself, by our DFT code in the ground state: 4.38 eV, indirect, from a point near k = (0.14, 0.14, 0.04) to a point near k = (0.4, 0.4, 0.5)."]}, "run_times": {"this_calculation": ["VASP, mTASK ground state and band-edge search (6 atoms, 144 k-points): 40 s on 16 vCPUs (Intel Xeon)."]}}